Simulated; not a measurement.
{"formula": "BaBPO5", "space_group": "P3_221", "property": "point defect", "of": {"defect": "O vacancy", "site": ["O", "3b", 0.9596, 0, "1/6"]}, "method": {"name": "HSE06 supercell at one k-point, with the atoms held where r²SCAN left them after a search in PBEsol, and corrected for its size", "program": "VASP 6.6.1, with our DFT code for the band gap and the permittivities, and pydefect 0.10.1 for the correction", "known_error": "Seven anion vacancies' levels were 0.5 eV from measured ones on average."}, "notes": ["The remaining notes are on the crystal's structure and ground state.", "The gap in r²SCAN is typically 20 to 30% too narrow, by our tests."], "caution": "Some of these results are doubtful; see the notes after them.", "structure": {"cell": {"a": 7.136, "c": 6.996}, "sites": [["Ba", "3a", 0.3939, 0, "2/3"], ["B", "3a", 0.9069, 0, "2/3"], ["P", "3b", 0.3891, 0, "1/6"], ["O", "3b", 0.9596, 0, "1/6"], ["O", "6c", 0.1391, 0.3216, 0.9633], ["O", "6c", 0.1433, 0.5702, 0.7006]], "relaxed_in": "r²SCAN", "starting_structure": "a measured one from the Crystallography Open Database"}, "values": {"host_band_gap_eV": 7.53, "stable_charges": [2, 0], "further_charges_may_be_stable": true, "transition_levels": [{"charges": "+2/0", "above_valence_band_eV": 3.65, "below_conduction_band_eV": 3.88}]}, "ground_state": {"method": "r²SCAN", "program": "our DFT code", "energy_above_hull_meV_per_atom": 0, "magnetic_order": "none"}, "notes_on_the_results": {"notes": ["Charges from +2 to 0 were calculated, in a supercell of 72 atoms whose images lie 10.0 Å apart. There, at one mean-value k-point, away from Γ, VASP relaxed nine defect structures with PBEsol, and then, with r²SCAN, the best at each charge that the defect held. A relaxation stops, often at its first step in the second functional, once it is predicted to gain under 4 meV more in the first or 8 meV in the second, and that gain is counted. One that runs out of steps may have up to 50 meV left. The size correction (after Kumagai and Oba) uses a static permittivity of 7.8. Of three sites it is on the one that is lowest at a charge of +2, by 0.19 and 1.57 eV in PBEsol. Its other charges were started only there, and on another site its levels may differ.", "VASP then ran HSE06 on three of the defect's structures and on the perfect cell, with the atoms held. Those are the states that were stable in r²SCAN or might become so, and the hybrid hasn't tested any other charge. The valence-band top is the perfect cell's highest level, moved by r²SCAN's step from its k-point to the true top, and the gap of 7.5 eV is HSE06's by our DFT code.", "As the Fermi level rises through the gap, the defect's charge goes from +2 to 0. (+2/0) lies 3.65 eV above the valence-band top and 3.88 eV below the conduction-band bottom. It takes more than one electron at once (negative U), and there the charge +1 lies 0.57 eV higher. No negative state was found to be stable in the gap.", "Counting from the valence-band top, the study from r²SCAN's energies, in the same gap, has (+2/0) at 3.60 eV.", "At a charge of +2, its 2 nearest B (at first 1.44 Å away) move about 0.55 Å outwards. At a charge of 0, its 2 nearest B (at first 1.44 Å away) move about 0.25 Å inwards.", "No run was made at a negative charge, since the search stops where PBEsol shows no level of the defect's own for more electrons, so such a state isn't ruled out.", "HSE06 often makes so wide a gap too narrow, by a few tenths of an eV or, in the widest, by over 2 eV, so levels may lie further from one edge or both than is given, and one just inside the true gap may be missed."]}, "run_times": {"this_property": ["Our DFT code, r²SCAN single point (24 atoms, 48 k-points): 18 s on 4 vCPUs (Intel Xeon Platinum 8375C).", "Our DFT code, HSE06 single point (24 atoms, 18 k-points): 37 s on 16 vCPUs (AMD EPYC).", "Our DFT code, r²SCAN single point with band energies (24 atoms, 80 k-points, bands at 4 k-points): 21 s on 4 vCPUs (Intel Xeon 6975P-C).", "Our DFT code, r²SCAN DFPT Γ-point phonons, permittivity and Born charges with their ground state (24 atoms, 48 k-points, further k-points of its own for the field's response): 55 s on 16 vCPUs (AMD EPYC).", "pydefect, finite-size charge corrections, 10 runs: 2 to 3 s each on 4 vCPUs, summing to 21 s.", "Its runs, timed or not, include those on the perfect crystal, and the semilocal search for the defect's structures."]}}